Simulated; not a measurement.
{"formula": "CoRhGe2", "space_group": "Pmc2_1", "property": "orbital make-up of the electronic states", "method": {"name": "r²SCAN, with Löwdin's projections of the states", "program": "our DFT code", "known_error": "In our tests on 61 crystals, our DFT code and VASP agreed within 0.05 eV on a centre and 1 point on a share nine times in ten, but another choice of orbitals often changes a share by 10 to 60% of itself, and typically moves a centre by 0.1 eV, or by 0.3 for an early metal's d and 0.7 for a metal's p."}, "notes": ["Our DFT code projects the states on free atoms' orbitals, made orthogonal by Löwdin's method, and our own script averages over energy, so counts and shares are approximate.", "A shell's centre is the mean energy of the middle 80% of its filled states, over all its element's atoms, and its marks are the means around their 10% and 90% points. Its count includes its share of the bonds, so a formally empty shell has one too.", "Energies are from the Fermi level, and states are counted down to −12 eV, or −17 for Ge 4s and Ge 4p. A shell may have gaps between its marks, so its centre is a mean and needn't be a level. Weight in a distant band can pull a mark far out, and the centre too.", "Densities of states are of both spins, and are converged to about 5%, except beside narrow peaks and in dips. Those at the Fermi level are averaged over about 0.1 eV, so beside a steep edge they take in its tail.", "The rest of the states lies in shells that aren't named, such as most elements' outer s, or in no orbital, as between the atoms. Most metals' empty p shells aren't projected on, so their neighbours' counts and shares take in part of that weight.", "The remaining notes are on the crystal's structure and ground state.", "r²SCAN puts the magnetic metals Cr, Fe and Co too low in energy beside many of their compounds, so one that has been made can seem unstable, most of all where that element is among its competing phases.", "r²SCAN can give a metal moments that are too large, or that the real one lacks, and can choose the wrong order."], "values": {"filled_shells": {"Co 3d": {"electrons_per_atom": 7.9, "centre_eV": -2.1, "lower_mark_eV": -4.0, "upper_mark_eV": -0.8}, "Rh 4d": {"electrons_per_atom": 8.3, "centre_eV": -3.03, "lower_mark_eV": -5.6, "upper_mark_eV": -1.2}, "Ge 4s": {"electrons_per_atom": 1.4, "centre_eV": -9.14, "lower_mark_eV": -11.7, "upper_mark_eV": -4.1}, "Ge 4p": {"electrons_per_atom": 2.7, "centre_eV": -4.0, "lower_mark_eV": -8.1, "upper_mark_eV": -1.3}}, "states_at_the_fermi_level_per_eV_per_atom": 0.24, "mean_states_per_eV_per_atom_in_ranges_from_the_fermi_level": {"−1.5 to 0 eV": 0.8, "−0.3 to 0 eV": 0.31, "0 to 0.3 eV": 0.38, "0 to 1.5 eV": 0.39}, "shares_at_the_fermi_level_percent": {"Rh 4d": 43, "Co 3d": 30, "Ge 4p": 19, "Ge 4s": 3, "the rest": 4}, "states_at_the_fermi_level_per_eV_per_atom_of_its_element": {"Co 3d": 0.29, "Rh 4d": 0.42, "Ge 4s": 0.016, "Ge 4p": 0.094}}, "structure": {"cell": {"a": 3.159, "b": 6.344, "c": 5.602}, "sites": [["Co", "2a", 0, 0.0449, 0], ["Rh", "2b", 0.5, 0.4452, 0.0042], ["Ge", "2a", 0, 0.3009, 0.3118], ["Ge", "2b", 0.5, 0.1759, 0.6971]], "relaxed_in": "r²SCAN", "starting_structure": "a calculated one from the Open Quantum Materials Database"}, "ground_state": {"method": "r²SCAN", "program": "our DFT code", "energy_above_hull_meV_per_atom": 25, "magnetic_order": "antiferromagnetic"}, "notes_on_the_results": {"notes": ["Within 1.5 eV of the Fermi level the density of states, per eV and atom and averaged over about 0.1 eV, is highest (1.46) at −1.30 eV. Within 1.5 eV of the Fermi level it is lowest (0.22) at −0.05 eV."]}, "run_times": {"this_property": ["Our DFT code, r²SCAN single point with density of states (16 atoms, 231 k-points, 1,512-point k-mesh for the density of states, spin-polarised): 2.6 min on 16 vCPUs (AMD EPYC)."]}}